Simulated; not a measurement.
{"formula": "Ga27As26N", "space_group": "P1", "property": "surface energy and band edges", "of": {"face": "(1 0 -1)", "terminations": ["Ga8As9, with Ga at 0.27 Å beneath it as cut", "Ga8As9, with Ga at 0.31 Å beneath it as cut"]}, "method": {"name": "r²SCAN on a slab", "program": "dft", "known_error": "In our r²SCAN tests on ten faces, ionisation energies were 0.8 eV too low on average and up to 1.7 (MgO and ZnO), and seven faces' affinities 0.4 eV off on average and up to 1.2; the surface energy is untested."}, "notes": ["The cut breaks 9.0 Ga–As (2.43 to 2.53 Å) bonds per nm², for the two new faces together.", "The slab's two sides differ, so its energy and stress are their means, and any pair of numbers is in the order of the terminations.", "The slab is bare and stoichiometric. A learned potential (PET-OMat) chose its cut and starting positions, from which r²SCAN relaxed it, with its middle held. A reconstruction may have been missed."], "structure": {"cell": {"a": 6.882, "b": 13.181, "c": 14.335, "alpha": 67.9, "beta": 85.42, "gamma": 85.01}, "sites": [["Ga", "1a", 0, 0, 0], ["Ga", "1a", 0.0177, 0.1609, 0.4059], ["Ga", "1a", 0.0405, 0.0774, 0.6989], ["Ga", "1a", 0.1148, 0.2237, 0.1156], ["Ga", "1a", 0.1475, 0.2975, 0.8168], ["Ga", "1a", 0.1812, 0.3713, 0.5194], ["Ga", "1a", 0.2198, 0.4449, 0.2231], ["Ga", "1a", 0.2599, 0.5225, 0.9256], ["Ga", "1a", 0.2938, 0.5942, 0.6295], ["Ga", "1a", 0.3386, 0.6636, 0.334], ["Ga", "1a", 0.3704, 0.7435, 0.0373], ["Ga", "1a", 0.4067, 0.8224, 0.7366], ["Ga", "1a", 0.4372, 0.8952, 0.4421], ["Ga", "1a", 0.482, 0.9686, 0.1477], ["Ga", "1a", 0.5194, 0.041, 0.8449], ["Ga", "1a", 0.573, 0.1292, 0.5289], ["Ga", "1a", 0.605, 0.1901, 0.2831], ["Ga", "1a", 0.6293, 0.2587, 0.9705], ["Ga", "1a", 0.6667, 0.3339, 0.6692], ["Ga", "1a", 0.7044, 0.3786, 0.3759], ["Ga", "1a", 0.7416, 0.4822, 0.0754], ["Ga", "1a", 0.7755, 0.5571, 0.7779], ["Ga", "1a", 0.8087, 0.6281, 0.4793], ["Ga", "1a", 0.8485, 0.6998, 0.1887], ["Ga", "1a", 0.8888, 0.7797, 0.8882], ["Ga", "1a", 0.9213, 0.8525, 0.5898], ["Ga", "1a", 0.9612, 0.9253, 0.2972], ["As", "1a", 0.0252, 0.804, 0.0298], ["As", "1a", 0.0615, 0.8817, 0.7291], ["As", "1a", 0.0897, 0.9627, 0.4333], ["As", "1a", 0.1371, 0.0294, 0.1391], ["As", "1a", 0.1745, 0.1032, 0.8408], ["As", "1a", 0.2103, 0.1797, 0.5378], ["As", "1a", 0.2466, 0.2488, 0.259], ["As", "1a", 0.2868, 0.3262, 0.9562], ["As", "1a", 0.3226, 0.3991, 0.6586], ["As", "1a", 0.368, 0.4664, 0.363], ["As", "1a", 0.3983, 0.5482, 0.066], ["As", "1a", 0.4342, 0.6257, 0.7666], ["As", "1a", 0.4671, 0.6983, 0.4716], ["As", "1a", 0.5096, 0.7718, 0.1768], ["As", "1a", 0.5456, 0.8452, 0.8783], ["As", "1a", 0.5833, 0.927, 0.577], ["As", "1a", 0.6216, 0.9983, 0.2883], ["As", "1a", 0.6572, 0.0671, 0.9875], ["As", "1a", 0.6947, 0.1435, 0.6832], ["As", "1a", 0.7669, 0.2855, 0.1136], ["As", "1a", 0.8032, 0.3612, 0.8104], ["As", "1a", 0.836, 0.4308, 0.5079], ["As", "1a", 0.8742, 0.5021, 0.2193], ["As", "1a", 0.9155, 0.5848, 0.917], ["As", "1a", 0.9494, 0.6567, 0.6188], ["As", "1a", 0.9932, 0.7295, 0.3248], ["N", "1a", 0.7264, 0.2146, 0.3984]], "relaxed_in": "r²SCAN", "starting_structure": "a calculated one from the Open Quantum Materials Database", "slab": {"atoms": 162, "thickness_A": 17.9, "surface_cell": {"a": 13.18, "b": 16.39, "gamma": 68.6}}}, "values": {"mean_surface_energy_J_per_m2": 0.7, "ionisation_energy_eV": [5.14, 5.14], "electron_affinity_eV": [4.47, 4.47], "mean_tensile_surface_stress_averaged_over_directions_N_per_m": 0.7, "outer_atoms_move_out_from_slab_middle_A": [{"As": {"least": 0.11, "greatest": 0.27}, "Ga": -0.43}, {"As": {"least": 0.12, "greatest": 0.26}, "Ga": -0.44}]}, "ground_state": {"method": "r²SCAN", "program": "dft", "energy_above_hull_meV_per_atom": 28, "magnetic_order": "none"}, "notes_on_the_results": {"notes": ["HSE06 wasn't run on this slab, and so gives no band edges, but it gives the crystal a gap of 1.07 eV.", "Another cut of this face gives 0.71 J/m², as the mean of its two sides.", "The remaining notes are on the crystal's structure and ground state.", "At its size, the gap in r²SCAN is typically 20 to 40% too narrow, by our tests, and can be under half the real one."]}, "run_times": {"this_property": ["The learned potential PET-OMat, first guess at the structure, which DFT may not use (54 atoms): 14 s on 4 vCPUs (AMD EPYC).", "The learned potential PET-OMat, screening and relaxations of candidate slabs, 5 runs (at most 128 atoms): from 1.7 min (1 face) to 13 min (12 faces) on 16 vCPUs, summing to 24 min.", "r²SCAN single point, 26 runs: from 44 s (54 atoms, 30 k-points) to 9.1 min (162 atoms, 20 k-points, cell with vacuum) on 16 vCPUs, summing to 1.7 h.", "r²SCAN single point, 2 runs (54 atoms, 36 k-points): 8.3 to 8.8 min each on 4 vCPUs (Intel Xeon).", "r²SCAN single point, 5 runs: from 5.7 min (216 atoms, 9 k-points, cell with vacuum) to 20 min (216 atoms, 20 k-points, cell with vacuum) on 32 vCPUs, summing to 68 min.", "r²SCAN relaxation in a fixed cell (108 atoms, 4 k-points, cell with vacuum, 4 steps): 7 s on one H100 GPU.", "r²SCAN relaxation in a fixed cell, 3 runs (4 k-points, cell with vacuum, 5 steps): from 1.7 min (108 atoms) to 2.9 min (162 atoms) on 16 vCPUs (AMD EPYC), summing to 7.1 min.", "r²SCAN single point with band energies, 4 runs: from 20 s (54 atoms, 12 k-points, bands at 1 k-point) to 8.4 min (162 atoms, 6 k-points, bands at 14 k-points, cell with vacuum) on 16 vCPUs (AMD EPYC), summing to 18 min.", "HSE06 single point (54 atoms, 4 k-points): 1.7 min on 32 vCPUs (AMD EPYC).", "Together these used 78 vCPU-hours and 7 s of an H100.", "These runs were for 10 cuts of its faces together."]}}